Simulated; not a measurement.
{"film": "Ni", "face": "Ni(111)", "precursor": "NiCp2", "co_reactants": ["H2"], "abbreviations": {"CpH": "cyclopentadiene, C5H6", "Cp": "cyclopentadienyl, C5H5"}, "about": "A calculated cycle of thermal atomic layer deposition (ALD), in growth on one face of the film itself, so it says nothing of nucleation on another material. Its values are calculated, and use a measurement only where they say so. The precursor and the process may never have been tried, and volatility wasn't calculated. * marks an adsorbed species, (g) a gas and (s) a solid. Formulas show which atoms are joined, and no multiple bonds.", "caveat": "In rev-vdW-DF2's tests of this slab with Cl, CO and an adatom, a finer k-mesh than the energies' moved an energy of adsorption by up to 0.01 eV (0.8%), a wider cell (where the site was the same) by 0.007 eV (0.4%), and more held layers by 0.01 eV (0.6%), where the percentages are of those energies' mean size. r²SCAN+rVV10 makes the clean slab a stronger magnet than rev-vdW-DF2 does (0.81 μB an atom against 0.65), and can stand apart on it: counted from CH₄ and H₂, it puts a C atom 0.48 eV higher, against at most 0.13 on the pure metals without spin.", "series": ["Thermal ALD on Ni(111) with H2, in which the metal's precursor changes", "Thermal ALD on Ni(111) from NiCp2, in which the co-reactant changes", "Thermal ALD from NiCp2 and H2, in which the film or its face changes"], "conditions": "NiCp2 at 10 Pa for 2 s, then H2 at 100 Pa for 10 s, each followed by 5 s in vacuum.", "method": {"slab": "The slab was cut from the crystal at rev-vdW-DF2's lattice (a = 3.497 Å), and is 6.1 Å thick, with its lowest 50% of atoms held. It's a magnet in rev-vdW-DF2, with up to 0.7 μB on an atom, and the learned potentials that proposed its structures take no spin.", "dft": "Plane-wave PAW DFT in our DFT code. Each adsorbed fragment and each step was calculated alone on a slab about 11 to 14 Å wide. Learned potentials proposed poses and paths, and rev-vdW-DF2 gave the structures and the adsorbates' harmonic vibrations. r²SCAN+rVV10, optB88-vdW and RPBE are single points on those. optB88-vdW is close kin to rev-vdW-DF2, so their agreement shows little. RPBE has no dispersion, and can leave a molecule unbound on those structures, which acts as a false barrier to its landing, so its kinetics means little for bulky precursors.", "network": "The steps were listed by rule: the loss of each ligand, the scissions of small fragments, chosen transfers of H and of ligands, and the ways to volatile products. A step outside that list may be faster. A metal complex or silane that any of our cycles doses is taken only in the pose in which it lands, even where a step makes it on the face. Some have a form that is lower by 0.2 to about 2 eV, so such a step can be far too slow. A larger ligand breaks down only by the one or two routes that a rough search with the learned potential PET-MAD found easiest, and takes H in one order. That choice matters: for one Ru precursor, adding other cycles' carbon fragments cut the growth 7 to 600 times, and the precursor's own deposition thousands of times.", "rates": "Harmonic transition-state theory, on the adsorbates' own modes less a saddle's lowest, with those under 50 cm⁻¹ raised to that, and ideal gases with their full entropy. There's no tunnelling, and equivalent paths count once. Diffusion and a molecule's landing in its adsorbed state are assumed to have no barrier. An atom joins or leaves a solid, with no barrier, as a bare adatom. On a flat face a lone one usually lies well above the solid, so the last ligand may leave more easily at a real step or island. A metal atom can also do so with one of the face's O, as at a kink, and in a further run with one halogen. Either can give etching, which may or may not be real. Where DFT's layers of a compound film's own elements, or of Al or Zn, gather into islands, atoms also pass straight between those and the solids, which can speed etching as well as growth, though a step's values are a lone adatom's. Other atoms first have to leave theirs.", "simulation": "Our own mean-field rate equations, with 15 sites a nm² and nothing fitted to measurements, ran from the clean face for up to 100 cycles. Residues can go on building up for thousands, so even a growth that isn't marked as still changing may later fall, or stop. By-products never return, one with a metal, Si or B but no C or H leaves no faster than its vapour pressure in that functional allows (where it isn't also a reactant, and the calculated solids and 100 Pa of O2 can make it up; RPBE's is often many powers of ten above the others', and can give false etching), and the face keeps its structure. In a cycle, residues stay on top and block the face, and a solid that their chemical potentials favour is only noted. The precursor was also run by itself, on the steps that all its cycles on this face share, and once more with its metal's carbides, nitrides, oxides and phosphides free to grow and one atomic layer of the film within reach. Any carbon of its own can also become graphite, with no barrier, in a third such run, and in no other. In those three its own O, and its N except on a nitride, are crowded as its other fragments are. No other solid has a surface of its own, so the model can miss the growth of an oxide that ends a real window. The cycles ended sooner only where they repeated exactly, or were very slow to integrate. Any others are marked as still changing if their deposit varied by over 5% plus 0.005 atoms a nm² in the last 30, unless they swing. A swing's mean can depend on the time steps. Bare foreign adatoms that are under 1e-20 a site name no solid, unless the face also holds islands of them, or bare carbon chains.", "crowding": "A fragment's binding weakens as in DFT's layers of it, or of one with the same two or more atoms other than H, and steeply beyond the densest, which a small cell can make too sharp for a large ligand. Any other, and NH3, is raised by the layer's spreading pressure times its van der Waals footprint, and if it's volatile by at most its binding. Any attraction in DFT's layers is left out, unless single atoms gather into islands. A gas with a calculated vapour pressure counts as volatile above 1e-4 Pa, a sharp switch that can itself start or stop the growth. Only this cycle's own layers lend their curves, so another cycle on this face may crowd the same fragment differently. A molecule that may lie on top of the layer takes almost no room, so one that evaporates slowly can pile up past a layer. A metal complex's saddle is raised as its reactants are, and any other by the mean of its two sides. There are no hydrogen bonds between unlike species, so NH3 and H2O are hindered too much. In 5678 of our rev-vdW-DF2 calculations of a fragment or a saddle in a layer of another, made after this rule was chosen, the mean rise was 0.52 eV, and 0.80 eV by this rule, whose mean error was 0.50 eV (77% of the rises' mean size). 40% of those layers were of O, CO, Cl or F, and 75% on pure metals. A full layer can jam, since a step's products need their whole size in it, which can give a false lack of growth. Growth can be very sensitive to those sizes: making one residue 7% smaller cut one cycle's a hundredfold, and giving fragments that differ only in H their own sizes, in place of one, moved some onsets by over 200 K, in several functionals alike. The model also assumes that H crowds only H, that bare metal atoms crowd only each other, that a co-reactant's own O, N, halogen, Si, B, Al or Zn species crowd only each other (but for O beside a halide or oxide precursor), and that all the rest crowd each other. In DFT's layers those groups do crowd each other. The assumption stands in for a real layer's defects and for reactions on top of it, so the groups' amounts can add up to more than a real face holds. One further run has a single group. Where a layer was calculated in two cells, and its lone fragment binds more strongly in the wider one than in the narrower, that gain is left out, as is any smaller repulsion."}, "checks_against_measurements": ["This model missed our pass mark against published processes (70% of each outcome right, and temperatures within 50 K, better than guessing their median and 75% in order). So did an earlier version, whose cases guided its changes. It ran at its own doses, on flat faces, and is fitted to no case, but wasn't built blind to any. Growth counted, self-limited or not, at any temperature that the paper tried, unless one foreign solid stayed favoured. The figures are rev-vdW-DF2's. Its new cases are too few for a pass. Of 6 processes that grew the metal, it grew it in 3, but all of those are just old cases with one more dose. In 6 that grew an oxide or a nitride, it grew no metal, but nothing else either. For 7 precursors, its temperatures of decomposition were a mean 219 K from the published ones (42% of the absolute temperature; +162 K with its sign), or 120 K (23%; +40 K) if their carbon can become graphite, against 85 K for guessing their median. Many of the published ones are only upper bounds, and one is disputed. On the old cases, which are no test of the changes, it grew the metal in 19 of the 24 that did (RPBE in 4, and rev-vdW-DF2 in 2 if every adsorbate crowds every other), and wrongly in 3 of the 11 that didn't. It was off by 78 K (16%; +58 K) in 18 lowest reported temperatures of growth, against 47 K for guessing, and by 267 K (50%; +255 K) in 8 of decomposition, or 126 K (24%; +37 K) with graphite, against 86 K. Temperatures outside 50 to 650 °C count as those ends, and without graphite 9 of the 15 precursors didn't decompose below 650 °C. Most of the processes that grew the metal burn the ligands of Ru, Rh or Ir, and none confirms the model's growth from a chloride, or of a silicide or an aluminide.", "The model also missed our pass mark on published processes for Co, Cu, Ni, Pt, W and four nitrides, with no silicide or aluminide among them. They were listed beforehand, but the model was then changed after runs on closely related cycles, and a few weren't calculated. In rev-vdW-DF2 it grew the metal in 13 of 15 that did (7 if every adsorbate crowds every other, and 4 in RPBE), though two of those were only a Cu precursor's own decomposition. The count stayed at 13 until more of nitrogen's steps were added, which made it 14, but that came after these results had been seen, so the gain is no test. It grew the metal in just 2 of 12 more that had been set aside as poorer tests. It grew a conducting nitride in 2 of 10 that did, and only from 450 °C. Of 28 that gave an oxide, another nitride or nothing, it wrongly grew the conductor in 11 (4 with that crowding), and nothing in 14. With O₂ or O₃ as the only co-reactant, all 12 processes of Co, Cu, Ni and W really gave oxides, but it gave the metal in 7. It was off by a mean 122 K (23% of the absolute temperature; +89 K with its sign) in 11 lowest reported temperatures of growth, most of all on the nitrides, against 79 K for guessing their median. In 11 temperatures of decomposition, many only bounds and none on Cu or Ni, it was off by 264 K (51%; +264 K), or 135 K (26%; +84 K) with graphite, against 66 K. Those figures count as 650 °C the 2 that didn't grow below that, and the 7 that didn't decompose (1 with graphite).", "Against the tabulated enthalpies of 26 whole reactions of 12 precursors (halides, carbonyls and RuO₄), for each molecule of precursor, the mean absolute error was 1.57 eV (47% of the mean size) in rev-vdW-DF2, 1.59 (47%) in r²SCAN+rVV10, 1.94 (57%) in optB88-vdW and 1.76 (52%) in RPBE. Every one was too far uphill in every method, so the methods' spread doesn't show this error. VASP repeated three of them in all but RPBE, and was a further 0.05 to 0.36 eV uphill (2% to 13% of the error). In rev-vdW-DF2, 93 differences between them of over 0.3 eV (5.1 on average) were 15% off, and 95% had the right sign. So rev-vdW-DF2 missed our pass mark (0.5 eV and 15%). For 3 that burn two precursors' ligands, the mean absolute error was 5.53 eV (8.9% of the mean size) in rev-vdW-DF2, 4.46 (7.1%) in r²SCAN+rVV10, 5.67 (9.1%) in optB88-vdW and 4.88 (7.8%) in RPBE. So rev-vdW-DF2 missed our pass mark (the same).", "Against 15 barriers of small molecules on Ru, Rh, Ir and NiAl, derived from measurements (three are those of functionals that match molecular beams, one of them RPBE), the mean absolute error was 0.41 eV (46% of the mean size) in rev-vdW-DF2, 0.50 (55%) in r²SCAN+rVV10, 0.35 (39%) in optB88-vdW and 0.16 (18%) in RPBE. On average rev-vdW-DF2 put the 7 from the gas 0.56 eV (77%) too low, the 5 splittings on the surface 0.29 eV (31%) too low and the 3 recombinations 0.28 eV (22%) too high. In rev-vdW-DF2, 29 differences between them of over 0.2 eV (0.87 on average) were 58% off, and 86% had the right sign. So rev-vdW-DF2 missed our pass mark (0.2 eV and 25%, with differences under 50% off and 85% right in sign). RPBE met it. Trends between faces are barely tested. No measured case had a halogen, a precursor or a large ligand, or was on Mo or a silicide.", "Against 9 binding energies of H, O and small molecules on Ru, Rh and Ir, derived from measurements, the mean absolute error was 0.33 eV (29% of the mean size) in rev-vdW-DF2, 0.49 (43%) in r²SCAN+rVV10, 0.33 (29%) in optB88-vdW and 0.29 (25%) in RPBE. In rev-vdW-DF2, all of them were too strong. RPBE's error is mostly that of NH₃ and two alkanes, which it binds too weakly or not at all. In rev-vdW-DF2, 7 differences between them of over 0.2 eV (0.61 on average) were 25% off, and 100% had the right sign. So rev-vdW-DF2 missed our pass mark (0.2 eV and 25%, with differences under 50% off and 85% right in sign). Trends between faces are barely tested. No measured case had a halogen, a precursor or a large ligand, or was on Mo or a compound."], "this_network": {"fragments": 55, "steps": {"with a saddle": 68, "with no saddle on their lowest proposed path": 1, "with an estimated top": 2}, "layers": 8}, "how_steps_are_given": "Each functional's list is the reaction energy and the barrier (electronic, in eV), and log10 of the rate constant per second at 200, 300 and 400 °C. All are for the bare face, and count from reactants that lie apart, so crowding changes them. A rate is the constant times each reactant's coverage, and a landing's is for one site at its dose's pressure. The bonds and the prefactor are rev-vdW-DF2's, and the prefactor goes with the electronic barrier at 300 °C. The lists of fastest steps rank only scissions, chosen transfers and desorption, and not additions or most other reverse steps, which may be faster.", "cycle": {"simulation": "rev-vdW-DF2's at 350 °C", "outcome": "self-limited growth", "its last cycle's balance for each Ni atom, to two figures, without traces but with side reactions, which an endless supply of gas can make huge": "NiCp2(g) + 7.3 H2(g) → Ni(s) + 0.24 CpH(g) + 3 C2H4(g) + 2.7 CH4(g)", "route": "One closed route along that cycle's net flows, for one unit of Ni. Others run beside it, so its net reaction needn't be the balance.", "net": {"reaction": "NiCp2(g) + 5 H2(g) → Ni(s) + 5 C2H4(g)", "electronic energy, and free energy at 200, 300 and 400 °C with each gas at 1 bar, in eV": {"rev-vdW-DF2": [-1.14, -0.53, -0.55, -0.55], "r²SCAN+rVV10": [-0.98, -0.37, -0.39, -0.39], "optB88-vdW": [-1.29, -0.7, -0.7], "RPBE": [-1.82, -1.21, -1.23, -1.23]}, "by_other_methods": {"about": "Enthalpy at 298 K, partly from measurement. The gases and the solid's free atoms are in each method, in Gaussians, with rev-vdW-DF2's vibrations. The atoms condense by their elements' measured enthalpies of sublimation (CRC Handbook, 2000), and a compound forms from its elements in rev-vdW-DF2. It has no spin–orbit coupling, whose lowering of a heavy atom would put deposition further downhill. No rate or simulation uses it. Against the tabulated enthalpies of 12 reductions of gaseous halides and oxides by H₂, the mean absolute error was 0.46 eV (20% of the mean size) in ωB97M-V, 0.55 (23%) in ωB97M(2) and 0.35 (15%) in CCSD(T). So ωB97M-V missed our pass mark (0.5 eV and 15%). On the 26 reactions by which the slabs' methods were checked, the mean absolute error was 0.72 eV (21% of the mean size) in ωB97M-V, 0.85 (25%) in ωB97M(2) and 0.32 (9.4%) in CCSD(T). On the 3 that burn ligands, the mean absolute error was 1.68 eV (2.7% of the mean size) in ωB97M-V, 1.68 (2.7%) in ωB97M(2) and 0.32 (2.1%) in CCSD(T) (on the 1 that gave a value). No scored case had Rh or Ir. The double hybrid ωB97M(2) can break down on Ni and Co complexes: it gives 4.0 eV for Ni(CO)4 → Ni + 4 CO, over twice CCSD(T)'s 1.9. No scored case had Co.", "enthalpy_at_25_°C_eV": {"CCSD(T)": -0.27, "ωB97M-V": -0.91, "ωB97M(2)": 0.11}}}, "doses": [{"dose": "NiCp2", "sum": "NiCp2(g) → Ni(s) + 3/2 CCHCHC* + CHCCHC* + 5/2 H2(g)", "steps": [{"step": "NiCp2(g) → NiCp2*", "rev-vdW-DF2": [-1.74, 0.0, 3.8, 3.7, 3.7], "r²SCAN+rVV10": [-1.64, 0.0, 3.8, 3.7, 3.7], "optB88-vdW": [-1.64, 0.0, 3.8, 3.7, 3.7], "RPBE": [0.05, 0.05, -1.2, -1.0, -0.8]}, {"step": "NiCp2* → Ni(cyclo[CCHCHCHCH])(Cp)* + H*", "rev-vdW-DF2": [-1.88, 0.82, 5.7, 7.0, 7.9], "r²SCAN+rVV10": [-1.97, 0.91, 4.8, 6.2, 7.3], "optB88-vdW": [-1.82, 0.93, 4.6, 6.1, 7.1], "RPBE": [-1.21, 1.05, 3.4, 5.0, 6.2], "bonds_at_the_saddle": "C–H 1.69 Å", "log10_prefactor": 14.2}, {"step": "Ni(cyclo[CCHCHCHCH])(Cp)* → Ni(Cp)* + cyclo[CCHCHCHCH]*", "note": "Its lowest proposed path only rose, with no saddle, so the barrier is a lower bound for that path.", "rev-vdW-DF2": [0.74, 0.83, 4.6, 6.0, 7.0], "r²SCAN+rVV10": [0.87, 0.87, 4.3, 5.7, 6.7], "optB88-vdW": [0.69, 0.88, 4.1, 5.6, 6.6], "RPBE": [0.42, 1.25, 0.1, 2.3, 3.8], "log10_prefactor": 13.3}, {"step": "Ni(Cp)* → Ni* + (Cp)*", "rev-vdW-DF2": [0.13, 0.41, 8.2, 8.8, 9.2], "r²SCAN+rVV10": [0.18, 0.49, 7.2, 8.0, 8.6], "optB88-vdW": [0.22, 0.5, 7.1, 7.9, 8.5], "RPBE": [0.79, 1.14, 0.3, 2.3, 3.7], "bonds_at_the_saddle": "Ni–C 2.63 Å", "log10_prefactor": 12.3}, {"step": "(Cp)* → CHCHCHCHCH*", "rev-vdW-DF2": [0.52, 0.9, 3.6, 5.2, 6.3], "r²SCAN+rVV10": [0.49, 0.91, 3.6, 5.1, 6.3], "optB88-vdW": [0.61, 0.97, 2.9, 4.6, 5.8], "RPBE": [0.7, 1.02, 2.4, 4.2, 5.4], "bonds_at_the_saddle": "C–C 2.04 Å", "log10_prefactor": 13.2}, {"step": "cyclo[CCHCHCHCH]* → CHCHCHCHC*", "rev-vdW-DF2": [-0.25, 0.58, 7.0, 8.0, 8.7], "r²SCAN+rVV10": [-0.37, 0.61, 6.7, 7.7, 8.5], "optB88-vdW": [-0.23, 0.65, 6.2, 7.4, 8.2], "RPBE": [-0.17, 0.7, 5.7, 6.9, 7.8], "bonds_at_the_saddle": "C–C 1.92 Å", "log10_prefactor": 13.1}, {"step": "CHCHCHCHCH* → CHCHCCHCH* + H*", "rev-vdW-DF2": [-0.2, 0.35, 10.6, 11.0, 11.4], "r²SCAN+rVV10": [-0.29, 0.24, 11.8, 12.1, 12.2], "optB88-vdW": [-0.19, 0.39, 10.2, 10.7, 11.1], "RPBE": [-0.16, 0.39, 10.1, 10.7, 11.1], "bonds_at_the_saddle": "C–H 1.65 Å", "log10_prefactor": 14.1}, {"step": "CHCHCCHCH* → CHCHCCHC* + H*", "rev-vdW-DF2": [0.1, 0.72, 6.6, 7.8, 8.6], "r²SCAN+rVV10": [0.14, 0.75, 6.3, 7.5, 8.4], "optB88-vdW": [0.15, 0.77, 6.0, 7.3, 8.2], "RPBE": [0.17, 0.8, 5.7, 7.0, 7.9], "bonds_at_the_saddle": "C–H 1.79 Å", "log10_prefactor": 14.1}, {"step": "CHCHCHCHC* → CHCCHCHC* + H*", "rev-vdW-DF2": [-0.28, 0.75, 6.7, 7.9, 8.8], "r²SCAN+rVV10": [-0.09, 0.98, 4.2, 5.9, 7.0], "optB88-vdW": [-0.24, 0.76, 6.6, 7.8, 8.6], "RPBE": [-0.29, 0.72, 7.0, 8.2, 9.0], "bonds_at_the_saddle": "C–H 1.52 Å", "log10_prefactor": 14.5}, {"step": "CHCCHCHC* → CCHCHC* + CH*", "rev-vdW-DF2": [0.39, 1.11, 1.4, 3.4, 4.8], "r²SCAN+rVV10": [0.41, 1.06, 1.9, 3.8, 5.2], "optB88-vdW": [0.43, 1.18, 0.7, 2.8, 4.3], "RPBE": [0.55, 1.32, -0.8, 1.6, 3.3], "bonds_at_the_saddle": "C–C 1.93 Å", "log10_prefactor": 13.2}, {"step": "CHCHCCHC* → CCHCCHC* + H*", "rev-vdW-DF2": [0.12, 0.75, 6.4, 7.6, 8.4], "r²SCAN+rVV10": [0.19, 0.8, 5.8, 7.1, 8.0], "optB88-vdW": [0.17, 0.81, 5.8, 7.1, 8.0], "RPBE": [0.2, 0.84, 5.4, 6.8, 7.8], "bonds_at_the_saddle": "C–H 1.80 Å", "log10_prefactor": 14.2}, {"step": "CCHCCHC* → CCHC* + CHC*", "rev-vdW-DF2": [0.48, 1.47, -1.6, 1.1, 3.0], "r²SCAN+rVV10": [0.52, 1.54, -2.3, 0.5, 2.5], "optB88-vdW": [0.52, 1.48, -1.6, 1.1, 2.9], "RPBE": [0.51, 1.53, -2.2, 0.6, 2.6], "bonds_at_the_saddle": "C–C 2.15 Å", "log10_prefactor": 14.0}, {"step": "CCHC* + CH* → CHCCHC*", "rev-vdW-DF2": [-0.42, 0.84, 4.1, 5.7, 6.8], "r²SCAN+rVV10": [-0.58, 0.83, 4.2, 5.8, 6.9], "optB88-vdW": [-0.39, 0.88, 3.7, 5.4, 6.5], "RPBE": [-0.42, 0.87, 3.8, 5.5, 6.6], "bonds_at_the_saddle": "C–C 1.93 Å", "log10_prefactor": 13.1}, {"step": "2 CHC* → CCHCHC*", "times": "1/2", "rev-vdW-DF2": [-0.29, 1.1, 1.1, 3.2, 4.6], "r²SCAN+rVV10": [-0.21, 1.11, 1.0, 3.1, 4.5], "optB88-vdW": [-0.34, 1.11, 1.0, 3.1, 4.6], "RPBE": [-0.37, 1.12, 0.9, 3.0, 4.5], "bonds_at_the_saddle": "C–C 1.98 Å", "log10_prefactor": 12.8}, {"step": "2 H* → H2*, with no saddle by assumption", "times": "5/2", "note": "Many starts of H2* fell apart as they relaxed on the learned potential PET-MAD, so the simulation lets it split and rejoin with no saddle, beside any path that has one. DFT didn't test that.", "reaction_energy_eV": {"rev-vdW-DF2": 0.82, "r²SCAN+rVV10": 0.85, "optB88-vdW": 0.79, "RPBE": 0.76}}, {"step": "H2* → H2(g)", "times": "5/2", "rev-vdW-DF2": [0.26, 0.26, 11.8, 12.2, 12.4], "r²SCAN+rVV10": [0.35, 0.35, 10.9, 11.4, 11.7], "optB88-vdW": [0.2, 0.2, 12.5, 12.7, 12.9], "RPBE": [0.0, 0.0, 13.0, 13.1, 13.1], "log10_prefactor": 14.4}, {"step": "Ni* → Ni(s)", "reaction_energy_eV": {"rev-vdW-DF2": -1.17, "r²SCAN+rVV10": -1.26, "optB88-vdW": -1.11, "RPBE": -1.05}}]}, {"dose": "H2", "sum": "3/2 CCHCHC* + CHCCHC* + 15/2 H2(g) → 5 C2H4(g)", "steps": [{"step": "H2(g) → H2*", "times": "15/2", "rev-vdW-DF2": [-0.26, 0.0, 5.8, 5.7, 5.7], "r²SCAN+rVV10": [-0.35, 0.0, 5.8, 5.7, 5.7], "optB88-vdW": [-0.2, 0.0, 5.8, 5.7, 5.7], "RPBE": [0.0, 0.0, 4.2, 4.4, 4.5]}, {"step": "H2* → 2 H*, with no saddle by assumption", "times": "15/2", "note": "Many starts of H2* fell apart as they relaxed on the learned potential PET-MAD, so the simulation lets it split and rejoin with no saddle, beside any path that has one. DFT didn't test that.", "reaction_energy_eV": {"rev-vdW-DF2": -0.82, "r²SCAN+rVV10": -0.85, "optB88-vdW": -0.79, "RPBE": -0.76}}, {"step": "CCHCHC* → 2 CHC*", "times": "5/2", "rev-vdW-DF2": [0.29, 1.38, -0.5, 2.0, 3.8], "r²SCAN+rVV10": [0.21, 1.32, 0.2, 2.5, 4.2], "optB88-vdW": [0.34, 1.45, -1.2, 1.4, 3.3], "RPBE": [0.37, 1.49, -1.6, 1.1, 3.0], "bonds_at_the_saddle": "C–C 1.98 Å", "log10_prefactor": 14.2}, {"step": "CHCCHC* + H* → CH2CCHC*", "rev-vdW-DF2": [0.27, 0.85, 4.1, 5.7, 6.9], "r²SCAN+rVV10": [0.3, 0.83, 4.4, 6.0, 7.0], "optB88-vdW": [0.14, 0.87, 3.9, 5.6, 6.7], "RPBE": [0.12, 0.83, 4.4, 6.0, 7.0], "bonds_at_the_saddle": "C–H 1.36 Å", "log10_prefactor": 13.2}, {"step": "CH2CCHC* + H* → CH3CCHC*", "rev-vdW-DF2": [0.09, 0.52, 7.6, 8.6, 9.3], "r²SCAN+rVV10": [0.1, 0.52, 7.7, 8.7, 9.4], "optB88-vdW": [0.03, 0.56, 7.3, 8.3, 9.1], "RPBE": [-0.1, 0.51, 7.8, 8.8, 9.5], "bonds_at_the_saddle": "C–H 1.56 Å", "log10_prefactor": 13.2}, {"step": "CH3CCHC* + H* → CH3CHCHC*", "rev-vdW-DF2": [-0.01, 0.55, 7.5, 8.6, 9.3], "r²SCAN+rVV10": [0.07, 0.54, 7.6, 8.7, 9.4], "optB88-vdW": [-0.1, 0.56, 7.4, 8.5, 9.2], "RPBE": [-0.2, 0.52, 7.9, 8.9, 9.5], "bonds_at_the_saddle": "C–H 1.64 Å", "log10_prefactor": 13.4}, {"step": "CH3CHCHC* → CH2CHCHC* + H*", "rev-vdW-DF2": [-0.34, 0.42, 9.1, 9.7, 10.1], "r²SCAN+rVV10": [-0.47, 0.35, 9.8, 10.3, 10.6], "optB88-vdW": [-0.24, 0.53, 8.0, 8.7, 9.3], "RPBE": [-0.06, 0.62, 7.0, 8.0, 8.6], "bonds_at_the_saddle": "C–H 1.34 Å", "log10_prefactor": 13.4}, {"step": "CH2CHCHC* → CHCHCHC* + H*", "rev-vdW-DF2": [0.0, 0.65, 7.4, 8.4, 9.1], "r²SCAN+rVV10": [-0.06, 0.63, 7.6, 8.6, 9.2], "optB88-vdW": [0.1, 0.74, 6.5, 7.7, 8.5], "RPBE": [0.16, 0.76, 6.3, 7.5, 8.3], "bonds_at_the_saddle": "C–H 1.64 Å", "log10_prefactor": 14.1}, {"step": "CHCHCHC* → CCHCHC* + H*", "rev-vdW-DF2": [-0.07, 0.52, 8.8, 9.6, 10.2], "r²SCAN+rVV10": [-0.01, 0.53, 8.8, 9.6, 10.2], "optB88-vdW": [-0.05, 0.57, 8.3, 9.2, 9.9], "RPBE": [-0.03, 0.59, 8.2, 9.1, 9.7], "bonds_at_the_saddle": "C–H 1.60 Å", "log10_prefactor": 14.2}, {"step": "CHC* + H* → C2H2*", "times": "5", "rev-vdW-DF2": [-0.31, 0.82, 5.1, 6.6, 7.7], "r²SCAN+rVV10": [-0.29, 0.84, 4.9, 6.5, 7.6], "optB88-vdW": [-0.34, 0.83, 4.9, 6.5, 7.6], "RPBE": [-0.39, 0.85, 4.8, 6.3, 7.5], "bonds_at_the_saddle": "C–H 1.77 Å", "log10_prefactor": 13.8}, {"step": "C2H2* + H* → CH2CH*", "times": "5", "rev-vdW-DF2": [0.93, 3.0, 4.7, 6.0], "r²SCAN+rVV10": [0.66, 0.91, 3.1, 4.8, 6.0], "optB88-vdW": [0.59, 0.93, 3.0, 4.7, 6.0], "RPBE": [0.53, 0.88, 3.4, 5.1, 6.3], "bonds_at_the_saddle": "C–H 1.27 Å", "log10_prefactor": 12.9}, {"step": "CH2CH* + H* → C2H4*", "times": "5", "rev-vdW-DF2": [-0.02, 0.58, 7.2, 8.3, 9.1], "r²SCAN+rVV10": [-0.04, 0.58, 7.2, 8.4, 9.1], "optB88-vdW": [-0.08, 0.58, 7.1, 8.3, 9.1], "RPBE": [-0.13, 0.57, 7.3, 8.4, 9.2], "bonds_at_the_saddle": "C–H 1.75 Å", "log10_prefactor": 13.4}, {"step": "C2H4* → C2H4(g)", "times": "5", "rev-vdW-DF2": [1.1, 1.1, 5.0, 7.0, 8.3], "r²SCAN+rVV10": [1.29, 1.29, 3.0, 5.3, 6.9], "optB88-vdW": [1.01, 1.01, 5.9, 7.8, 9.0], "RPBE": [0.24, 0.24, 13.0, 13.1, 13.1], "log10_prefactor": 16.7}]}]}, "competing_reactions": {"fastest_steps_of_each_reactant_and_ligand": {"NiCp2*": [{"step": "NiCp2* → Ni(Cp)* + (Cp)*", "note": "Its top isn't a converged saddle, but is held where a learned potential's was.", "rev-vdW-DF2": [-1.81, 0.5, 7.1, 7.9, 8.4], "r²SCAN+rVV10": [-1.78, 0.47, 7.4, 8.1, 8.7], "optB88-vdW": [-1.85, 0.55, 6.5, 7.4, 8.0], "RPBE": [-1.52, 0.67, 5.3, 6.4, 7.2], "log10_prefactor": 12.2}, {"step": "NiCp2* → Ni(cyclo[CCHCHCHCH])(Cp)* + H*", "values": "as above"}, {"step": "NiCp2* + H* → Ni(Cp)* + CpH*", "note": "Its top isn't a converged saddle, but is held where a learned potential's was.", "rev-vdW-DF2": [-1.16, 5.4, 6.5, 7.3], "r²SCAN+rVV10": [-1.06, 0.61, 6.2, 7.2, 7.9], "optB88-vdW": [-1.27, 0.73, 4.9, 6.2, 7.0], "RPBE": [-1.0, 0.9, 3.1, 4.6, 5.7], "log10_prefactor": 12.5}, {"step": "NiCp2* → NiCp2(g)", "rev-vdW-DF2": [1.74, 1.74, -1.2, 2.0, 4.2], "r²SCAN+rVV10": [1.64, 1.64, 0.0, 2.9, 4.9], "optB88-vdW": [1.64, 1.64, -0.1, 2.9, 4.9], "RPBE": [-0.05, 0.0, 13.0, 13.1, 13.1], "log10_prefactor": 17.3}], "H2*": [{"step": "H2* → 2 H*", "rev-vdW-DF2": [-0.82, 0.07, 13.0, 13.1, 13.1], "r²SCAN+rVV10": [-0.85, 0.07, 13.0, 13.1, 13.1], "optB88-vdW": [-0.79, 0.1, 12.8, 12.9, 12.9], "RPBE": [-0.76, 0.09, 12.9, 13.0, 13.0], "bonds_at_the_saddle": "H–H 1.13 Å", "log10_prefactor": 13.7}, {"step": "H2* → H2(g)", "values": "as above"}], "(Cp)*": [{"step": "(Cp)* → CHCHCHCHCH*", "values": "as above"}, {"step": "(Cp)* → cyclo[CCHCHCHCH]* + H*", "rev-vdW-DF2": [0.67, 1.19, 2.2, 4.2, 5.6], "r²SCAN+rVV10": [1.25, 1.6, 3.7, 5.1], "optB88-vdW": [0.72, 1.24, 1.6, 3.7, 5.2], "RPBE": [0.74, 1.28, 1.2, 3.4, 4.9], "bonds_at_the_saddle": "C–H 1.89 Å", "log10_prefactor": 14.7}]}, "the_precursor_alone": {"about": "One dose and purge of the precursor on the clean face at 400 °C, in rev-vdW-DF2's simulation.", "gases_given_off_less_taken_up_per_nm2": {"H2(g)": 4.8, "NiCp2(g)": -1.7, "C2H2(g)": 0.012}, "left_on_each_nm2": {"CCHCHC*": 1.9, "CCHCCHC*": 0.88, "CCHC*": 0.85, "CHCCHC*": 0.72}, "one_of_its_routes": "NiCp2(g) → Ni(s) + 2 CCHCCHC* + 3 H2(g)", "steps": [{"step": "NiCp2(g) → NiCp2*", "values": "as above"}, {"step": "NiCp2* → Ni(Cp)* + (Cp)*", "values": "as above"}, {"step": "Ni(Cp)* → Ni* + (Cp)*", "values": "as above"}, {"step": "(Cp)* → CHCHCHCHCH*", "times": "2", "values": "as above"}, {"step": "CHCHCHCHCH* → CHCHCCHCH* + H*", "times": "2", "values": "as above"}, {"step": "CHCHCCHCH* → CHCHCCHC* + H*", "times": "2", "values": "as above"}, {"step": "CHCHCCHC* → CCHCCHC* + H*", "times": "2", "values": "as above"}, {"step": "2 H* → H2*, with no saddle by assumption", "times": "3", "values": "as above"}, {"step": "H2* → H2(g)", "times": "3", "values": "as above"}, {"step": "Ni* → Ni(s)", "values": "as above"}]}, "by_thermodynamics": {"about": "Each reactant's most favourable overall reaction by itself or with the film, whatever its rate, among the calculated solids and this network's gases, by rev-vdW-DF2's free energy at 300 °C.", "NiCp2": {"reaction": "NiCp2(g) → Ni(s) + 15/2 C(s) + 5/2 CH4(g)", "electronic energy, and free energy at 200, 300 and 400 °C with each gas at 1 bar, in eV": {"rev-vdW-DF2": [-5.53, -6.18, -6.31, -6.42], "r²SCAN+rVV10": [-5.37, -6.02, -6.15, -6.26], "optB88-vdW": [-5.64, -6.3, -6.43, -6.54], "RPBE": [-4.35, -5.0, -5.13, -5.24]}, "agreement": "The functionals agree on the sign at 300 °C, where they differ by up to 1.30 eV, or 22% of its mean size."}, "H2": "none"}, "decomposition_in_the_gas": {"method": "Single points in Gaussian bases in our DFT code, on PBE0-D3(BJ) structures, for the single steps that a search with the learned potential OrbMol-v2 found likeliest. Saddles have transition-state theory's rates, and bonds that break without one a ceiling, from rejoining at every collision. The rates are for 10 Pa of the vapour in 100 Pa of N2, and are forward ones alone, so less is lost where the products rejoin. Surfaces, chains and routes of several steps aren't counted, and can be far faster. Against 5 measured rates of silanes' and aluminium alkyls' eliminations at high pressure, the rates were off by a mean factor of 18.1 in ωB97M-V, 19.8 in PBE0-D3(BJ) and 86.0 in r²SCAN-D4. As free-energy barriers, in ωB97M-V, 8 differences between them of over 0.2 eV (0.68 on average) were 29% off, and 100% had the right sign. So ωB97M-V missed our pass mark (tenfold, with differences under 50% off and 85% right in sign). No transition metal's rate was checked, nor the slowing at low pressure. These rates aren't in the simulation.", "NiCp2": {"fastest_at_400_°C": "NiCp2 → NiCp + Cp", "doubts": ["Some of these results are doubtful; see the notes after them."], "log10 of a ceiling on the calculated channels' forward rate per second at 200, 300 and 400 °C": {"ωB97M-V": [-16.3, -10.0, -5.5], "PBE0-D3(BJ)": [-17.3, -10.8, -6.2], "r²SCAN-D4": [-20.6, -13.5, -8.5], "ωB97M(2)": [-19.8, -12.8, -7.9], "CCSD(T)": [-20.6, -13.5, -8.5]}, "notes_on_the_results": {"doubts": ["ωB97M-V's energy of NiCp2 → NiCp + Cp is 38 kJ/mol below CCSD(T)'s 390 (both electronic), so the main value is unsure."]}}, "H2": {"fastest_at_400_°C": "H2 → 2 H", "log10 of a ceiling on the calculated channels' forward rate per second at 200, 300 and 400 °C": {"ωB97M-V": [-39.8, -31.6, -25.8], "PBE0-D3(BJ)": [-38.0, -30.1, -24.5], "r²SCAN-D4": [-39.4, -31.3, -25.6], "ωB97M(2)": [-39.8, -31.6, -25.8], "CCSD(T)": [-40.2, -31.9, -26.1]}}}}, "simulated_growth": {"about": "Simulated every 25 °C. Growth is the metal's atoms a nm² in the last cycle, and counts from 0.15. It's unlimited, as in chemical vapour deposition, if it's over 30 or if a dose of the precursor by itself still deposits over a quarter as much after 200 to 1,900 s of it, on the shared steps, which lack any traps or routes that this cycle's add. That deposit may then still be changing, by tenfold or more. What one reactant deposits otherwise is named at about that share, and etching is a net loss of the metal. Such rates assume an endless supply of gas. Self-limited growth needn't be saturated, since the cycle may clear the residues that stop a reactant by itself. A window is where growth is self-limited, the metal's share of the deposit is within 9 at.% of the film's, the precursor doesn't go on depositing with its residues, and no foreign solid is named. One is named only if it's favoured at the end of every dose (in unlimited growth, of the precursor's), among the elements and the incomplete set of compounds, nearly all binary, that were calculated. The face also has to hold over one atom a nm² of each of its foreign elements, even if only in whole ligands, so a solid may be favoured within a window too. Of several, the one that gains most for each of its atoms is named, though another may be more stable. All four functionals put every checked deposition from a halide, a carbonyl or RuO4 too far uphill, by about half of its enthalpy's mean size, so a lack of growth, or etching, may be false even where they agree.", "doubt": "The precursor's carbon has no sink in the model's main runs, so any that stays shuts the face, and limits the growth by assumption. A lack of deposition by the precursor alone, or a window's upper end, is therefore no sign that it's stable. In the other limit, if its carbon can also become graphite with no barrier, which may be too easy, the precursor alone first goes on depositing at 275 °C in rev-vdW-DF2. Only bare C atoms and chains become graphite, so any other fragments can jam the face, and delay that by over 100 K. ", "rev-vdW-DF2": {"outcomes": {"50 to 100 °C": "self-limited growth, with solid C favoured", "125 to 175 °C": "no growth of Ni, with solid C favoured", "200 to 250 °C": "self-limited growth, with solid C favoured", "275 to 650 °C": "self-limited growth"}, "°C": [100, 150, 200, 250, 300, 350, 400], "Ni in a cycle": [0.16, 0.086, 0.34, 1.5, 1.7, 1.7, 1.7], "Ni from the precursor alone, with no sink for its carbon": [0, 0, 0, 0, 0, 0, 0], "Ni from the precursor alone, if its residues can form solids, and its carbon graphite, with no barrier": [0, 0, 0, 0, 2.0, 6.4, 100], "still_changing_in_the_last_cycle": "75 to 100 °C", "earlier_cycles_that_did_grow_where_the_last_doesn't,_if_ten_or_more": {"125 °C": 17}, "C left in broken ligands by its first dose": [15, 16, 16, 17, 17, 17, 17]}, "r²SCAN+rVV10": {"outcomes": {"50 °C": "self-limited growth, with solid C favoured", "75 to 150 °C": "self-limited growth", "175 to 225 °C": "self-limited growth, with solid C favoured", "250 to 650 °C": "self-limited growth"}, "°C": [100, 150, 200, 250, 300, 350, 400], "Ni in a cycle": [0.4, 0.43, 1.7, 1.7, 1.7, 1.7], "Ni from the precursor alone, with no sink for its carbon": [0.0055, 0, 0, 0, 0, 0, 0], "Ni from the precursor alone, if its residues can form solids, and its carbon graphite, with no barrier": [0.0056, 0, 0, 1.1, 3.1, 33, 460], "C left in broken ligands by its first dose": [13, 16, 17, 17, 17, 17, 17]}, "optB88-vdW": {"outcomes": {"50 to 125 °C": "no growth of Ni, with solid C favoured", "150 to 250 °C": "self-limited growth, with solid C favoured", "275 to 650 °C": "self-limited growth"}, "°C": [100, 150, 200, 250, 300, 350, 400], "Ni in a cycle": [0.11, 0.22, 0.39, 0.84, 1.6, 1.7, 1.7], "Ni from the precursor alone, with no sink for its carbon": [0, 0, 0, 0, 0, 0, 0], "Ni from the precursor alone, if its residues can form solids, and its carbon graphite, with no barrier": [0, 0, 0, 0, 1.9, 6.5, 92], "still_changing_in_the_last_cycle": "150 °C", "C left in broken ligands by its first dose": [14, 16, 16, 16, 16, 17, 17], "at_125_°C_where_the_cycles_give_no_growth": {"left_on_each_nm2": {"CCHCHC*": 1.6, "CCHCCHC*": 1.3, "CHCCHC*": 0.7}, "most_limiting_step": "CpH* → CpH(g), in the dose and purge of H2. Its barrier on the bare face is 1.64 eV. Made ten times faster both ways, it raises the growth a few cycles later from 0.11 to 0.26, the most of 11 tried that pile up no residue. Over the last 20 of 200 more cycles the mean growth is 0.22 with that haste, and 0.11 without."}}, "RPBE": {"outcomes": {"50 to 650 °C": "no growth of Ni"}, "°C": [100, 150, 200, 250, 300, 350, 400], "Ni in a cycle": [0, 0, 0, 0, 0, 0, 0], "Ni from the precursor alone, with no sink for its carbon": [0, 0, 0, 0, 0, 0, 0], "Ni from the precursor alone, if its residues can form solids, and its carbon graphite, with no barrier": [0, 0, 0, 0, 0, 0, 0], "C left in broken ligands by its first dose": [0, 0, 0, 0, 0, 0, 0], "at_400_°C_where_the_cycles_give_no_growth": {"left_on_each_nm2": {}, "most_limiting_step": "NiCp2* → Ni(Cp)* + (Cp)*, in the dose and purge of NiCp2. Its barrier on the bare face is 0.67 eV. Made ten times faster both ways, it raises the growth a few cycles later from 6.3e-06 to 5.7e-05, the most of 26 tried that pile up no residue. Over the last 20 of 200 more cycles the mean growth is 5.7e-05 with that haste, and 6.3e-06 without."}}, "rev-vdW-DF2, if every adsorbate crowds every other": {"50 °C": "self-limited growth", "75 to 250 °C": "self-limited growth, with solid C favoured", "275 to 650 °C": "self-limited growth"}}, "one_simulated_cycle": {"about": "Cycle 3 of rev-vdW-DF2's simulation at 350 °C, on each nm². Only the largest amounts are given.", "doses": [{"dose": "NiCp2", "gases_given_off_less_taken_up": {"H2(g)": 4.7, "NiCp2(g)": -1.7}, "left_after_its_purge": {"CCHCHC*": 1.6, "CHCCHC*": 1.1, "CCHCCHC*": 0.8, "CCHC*": 0.71}}, {"dose": "H2", "gases_given_off_less_taken_up": {"H2(g)": -17, "C2H4(g)": 5.2, "CH4(g)": 4.7, "CpH(g)": 0.4}, "left_after_its_purge": {}}]}, "simulated_window_up_to_400_°C": {"rev-vdW-DF2": "275 to 400 °C", "r²SCAN+rVV10": "75 to 150 and 250 to 400 °C", "optB88-vdW": "275 to 400 °C", "RPBE": "none", "agreement": "The functionals disagree on whether there is one.", "rev-vdW-DF2, if every adsorbate crowds every other": "50 and 275 to 400 °C", "what the precursor's own deposition leaves of each window if its carbon can also become graphite with no barrier": {"rev-vdW-DF2": "none", "r²SCAN+rVV10": "75 to 150 °C", "optB88-vdW": "none"}, "caveat": "Within rev-vdW-DF2's window, a long dose of the precursor by itself favours solid C. It might go on decomposing on that solid, which the model can't show, so a real window may end far lower.", "solids_within_a_cycle": "At 350 °C rev-vdW-DF2 favours solid C after NiCp2, by 1.06 eV an atom. The model keeps such atoms on top, for another dose to remove, so a real film may be less pure, or that solid.", "self-limited growth, without the window's other conditions": {"rev-vdW-DF2": "50 to 100 and 200 to 400 °C", "r²SCAN+rVV10": "50 to 400 °C", "optB88-vdW": "150 to 400 °C", "RPBE": "none"}}}